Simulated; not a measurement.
{"material": "amorphous Hf₅₃La₁₉Y₁₉Si₉ oxide", "nominal_atomic_percent": {"Hf": 18.86, "La": 6.76, "O": 64.41, "Si": 3.2, "Y": 6.76}, "how_its_cells_were_made": "The learned potential PET-MAD-S 1.6 cooled 6 melts of about 101 atoms (starting temperature 4000 to 4500 K) at 89 to 99 K/ps, with its pressure corrected to DFT's, to 45% of their starting temperature, and then to 300 K in a few ps. VASP, in r²SCAN+rVV10 without spin, then relaxed each glass's atoms and volume at 0 K. Springs kept the hot anions from pairing. So fast a quench leaves more disorder than a real glass has, and the composition may really crystallise or unmix.", "cell": "Number 5 of 6. One cell's values scatter about the glass's.", "atoms_in_the_cell": {"Hf": 19, "La": 7, "O": 65, "Si": 3, "Y": 7}, "structure": {"method": "A learned potential's quench, last relaxed in r²SCAN+rVV10 by our DFT code.", "cubic_cell_side_angstrom": 11.108, "positions_angstrom": {"Hf": [[2.86, 8.67, 10.78], [6.41, 5.07, 8.07], [9.57, 1.0, 0.9], [8.87, 7.44, 2.63], [2.67, 11.1, 5.53], [5.93, 4.85, 3.22], [8.91, 4.12, 1.84], [2.83, 3.28, 3.59], [3.72, 8.61, 7.1], [4.42, 5.82, 5.79], [6.26, 1.58, 2.71], [3.59, 6.98, 2.7], [4.72, 0.05, 9.06], [0.65, 9.63, 2.73], [3.4, 3.64, 9.1], [8.4, 0.57, 8.99], [1.51, 3.41, 0.59], [1.21, 1.1, 8.37], [4.54, 5.98, 10.8]], "La": [[7.38, 8.25, 7.72], [6.32, 9.4, 0.78], [5.41, 2.33, 6.24], [9.74, 3.73, 9.24], [10.58, 1.59, 4.38], [8.92, 5.08, 5.36], [1.2, 6.48, 8.52]], "O": [[4.98, 3.0, 3.5], [9.26, 7.09, 9.67], [10.99, 9.47, 4.56], [10.91, 7.95, 7.35], [8.48, 2.09, 10.49], [6.85, 1.06, 4.75], [4.35, 9.97, 5.63], [7.46, 3.46, 8.23], [2.33, 2.09, 2.05], [1.87, 9.79, 1.06], [7.31, 9.65, 5.72], [5.38, 10.91, 2.8], [7.75, 7.39, 0.71], [3.95, 10.49, 10.74], [4.53, 4.34, 7.26], [0.88, 0.8, 6.32], [6.91, 3.52, 1.86], [0.58, 4.84, 10.49], [3.14, 0.39, 7.72], [4.83, 7.97, 10.71], [10.79, 0.26, 2.29], [7.47, 8.86, 2.79], [5.43, 4.41, 9.8], [5.31, 9.52, 8.14], [5.01, 5.74, 1.69], [6.22, 4.6, 5.34], [1.69, 7.62, 3.16], [9.89, 5.78, 1.77], [10.45, 2.89, 0.96], [7.77, 5.63, 3.13], [7.96, 6.04, 7.22], [10.29, 3.28, 6.49], [3.41, 1.88, 5.12], [1.23, 3.37, 4.87], [10.44, 8.39, 1.7], [9.77, 6.98, 4.38], [2.77, 8.48, 8.8], [5.18, 6.97, 4.18], [8.08, 1.05, 2.06], [1.94, 2.21, 9.93], [9.24, 0.35, 5.76], [5.35, 7.09, 7.02], [6.7, 6.51, 9.58], [10.25, 1.53, 8.68], [0.42, 5.47, 6.3], [1.71, 4.63, 2.17], [3.61, 5.12, 4.02], [2.18, 10.81, 3.61], [1.64, 3.49, 7.64], [3.33, 4.05, 11.08], [4.39, 8.69, 2.24], [9.13, 10.62, 10.76], [0.64, 10.45, 8.89], [6.58, 0.27, 9.94], [2.8, 6.87, 6.29], [3.31, 5.73, 9.17], [8.29, 4.85, 10.9], [2.89, 6.85, 0.75], [9.0, 9.9, 8.27], [0.95, 7.79, 10.48], [7.12, 0.72, 7.29], [1.93, 9.32, 6.25], [9.32, 3.37, 3.64], [4.79, 2.12, 8.89], [5.19, 1.55, 1.01]], "Si": [[0.69, 3.87, 6.34], [8.06, 6.44, 10.54], [7.65, 0.12, 5.85]], "Y": [[0.73, 7.47, 5.27], [10.76, 10.0, 6.74], [10.37, 9.01, 9.94], [0.69, 6.5, 1.16], [3.43, 0.17, 1.73], [5.77, 9.18, 4.12], [6.33, 2.62, 10.64]]}}, "density": {"method": "The volume that VASP's r²SCAN+rVV10 gave after the learned potential's quench.", "known_error": "It was 4% from the measured density (root mean square) in 45 oxide glasses and dense films.", "g_per_cm3": 7.4}, "thermal_conductivity": {"method": "Calculated by the harmonic theory of Allen and Feldman, in r²SCAN+rVV10 without spin, by our plane-wave PAW DFT code. That relaxed the cell's atoms again at its volume, to 0.003 eV/Å, and found its force constants by perturbation theory, at 500 eV and Γ. They were interpolated to 4×4×4 wavevectors, with the long-ranged forces of the Born charges. A mode's diffusivity sums its couplings to the others by the heat flux, and we gave that sum's delta function a Gaussian's standard deviation of 1 meV, which is four spacings of the lower half of the modes. The modes have Bose–Einstein statistics, and the structure is frozen at every temperature. Anharmonicity, the long free paths of sound waves, any electrons' heat and a film's interfaces are left out.", "known_error": "It usually reads low, and it failed its check on films. For about 55 bulk oxide glasses at room temperature, it gave a median 0.8 of the measured value, and 0.65 to 1.1 for eight in ten. About a quarter of those were measured as diffusivities, which we multiplied by our own heat capacities. For 19 oxide and nitride films the median was 0.8 too, but that range was 0.5 to 1.6, and it predicted the changes between one laboratory's films no better than assuming none. In–Zn and In–Ga–Zn oxides read 0.45 to 0.75, and no oxide of Hf or Zr could be checked. Other temperatures are nearly unchecked, and the cold values can be much lower still, as Si₃N₄'s was at 100 K.", "cautions": ["Some of these results are doubtful; see the notes after them."], "at_300_k_w_per_m_k": 0.777, "along_x_y_and_z_at_300_k_w_per_m_k": [0.753, 0.812, 0.766], "by_temperature_w_per_m_k": {"100 K": 0.403, "150 K": 0.548, "200 K": 0.652, "250 K": 0.726, "300 K": 0.777, "400 K": 0.84, "500 K": 0.874, "600 K": 0.895}, "notes_on_the_results": {"cautions": ["In this cell, some interpolated modes away from Γ are imaginary, and are left out."]}}, "dielectric_response": {"method": "Perturbation theory in r²SCAN+rVV10 by our DFT code, on a shifted 2×2×2 mesh, with the ions' part from the harmonic modes at Γ. One soft mode can dominate that part in a cell.", "known_error": "These weren't themselves checked against measurements. In 356 oxide cells both constants were a median 2% above those of a method in VASP, whose static constant erred by about 25% against measured oxides. That one was 1.6 to 1.8 times too high for five of nine films with much La or Zr, and only 0.4 to 0.6 of the four highest measured constants, those of Nb₂O₅, SrTa₂O₆, LaLuO₃ and a bismuth borate.", "electronic_dielectric_constant": 4.06, "static_dielectric_constant": 23.7, "mean_born_charges_e": {"Hf": 4.82, "La": 4.2, "O": -2.44, "Si": 3.36, "Y": 3.89}}, "run_times": ["r²SCAN+rVV10 relaxation, perturbation theory with a field and Allen–Feldman sums in our DFT code (101 atoms): 973 s on 16 vCPUs (AMD EPYC)."]}